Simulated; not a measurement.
{"formula": "MgCoTeO6", "space_group": "P312", "property": "magnetocrystalline anisotropy and orbital moments", "method": {"name": "r²SCAN with spin–orbit coupling, by second variation with a local stand-in for r²SCAN's exchange–correlation kernel in the spins' response", "program": "dft", "known_error": "Our tests hardly cover such a crystal, and so don't give its error."}, "notes": ["These values belong to the calculated collinear order, which may well not be the real one, and another order would have others.", "Spin–orbit coupling is added to the collinear state by second variation. In r²SCAN the spin moments within atomic spheres are Co ±0.76 μB. This calculation leaves out the U, so its moments and gap differ from the ground state's. Without spin–orbit coupling, and on a rough k-mesh, the gap is about 0.5 eV.", "Orbital moments are means over a site's atoms, within atomic spheres, in second variation, and positive where parallel to the atom's spin.", "The finest k-mesh has 720 points, with 111 empty bands and a smearing of 0.05 eV.", "The anisotropy is for 0 K, and includes the dipolar energy. We haven't tested the orbital moments against measurements.", "The remaining notes are on the crystal's structure and ground state.", "In our tests on oxides, the gap in r²SCAN with a U missed measured ones by 0.5 eV on average, and was about as often too wide as too narrow.", "r²SCAN+U can choose the wrong magnetic order, or give one to a crystal that really has none."], "caution": "Some of these results are doubtful; see the notes after them.", "structure": {"cell": {"a": 4.928, "c": 4.519}, "sites": [["Mg", "1a", 0, 0, 0], ["Co", "1d", "1/3", "2/3", 0.5], ["Te", "1f", "2/3", "1/3", 0.5], ["O", "6l", 0.0077, 0.3581, 0.7282]], "relaxed_in": "r²SCAN+U (U = 2.3 eV on Co)", "starting_structure": "a guess, made by putting other elements into a structure that a learned potential had relaxed, and scaling its cell"}, "values": {"anisotropy_constant_MJ_per_m3": 0.19, "anisotropy_energy_meV_per_magnetic_atom": 0.11, "easy_axis": "[0 −0.06 1]", "hard_axis": "[210]", "direction_is_clear_of_the_known_error": null, "orbital_moments_μB": {"spins along [0 −0.06 1]": {"Co": 0.01}, "spins along [0 1 0.08]": {"Co": 0.05}}}, "ground_state": {"method": "r²SCAN+U", "program": "dft", "energy_above_hull_meV_per_atom": 48, "magnetic_order": "antiferromagnetic"}, "notes_on_the_results": {"notes": ["In the calculated order, spins are opposed in all of the Co–Co pairs at 4.52 Å and in 2/3 at 4.93 Å. The real crystal's pattern can be another.", "These values may be far off, even in sign, since it is an insulator whose Co has 3 of one spin's d orbitals, and 2 of the other's, over 80% full.", "The easiest direction comes out as [0 −0.06 1]. Spins along [0 1 0.08] cost 0.114 meV per magnetic atom more, and along [210], the hardest, 0.123. The barrier between the first two is K = 0.193 MJ/m³. In our tests on insulators semilocal functionals have missed by as much as this K, so which direction is easiest is in some doubt. The order has less symmetry than the crystal, and this is for the domain whose spins are reversed by the shortest step along [110] and kept by that along b.", "In meV per magnetic atom, the energy along [0 1 0.08] less that along [0 −0.06 1] is made of +0.116 from spin–orbit coupling in second variation and −0.002 from the dipolar fields of every atom's moment, an anion's too (without a sample's shape). Half the change in each element's spin–orbit energy is Mg +0.000, Co +0.093, Te −0.010, O +0.018. That splits what two elements cause together equally between them, and would add up to the first part if second order were exact.", "The DFT code's own check of how the spins respond is poor here, so second variation may be far off a self-consistent result."]}, "run_times": {"this_property": ["r²SCAN single point with force-theorem magnetic anisotropy (18 atoms, 45 k-points, spin-polarised): 88 s on 4 vCPUs (AMD EPYC).", "r²SCAN single point with force-theorem magnetic anisotropy, 2 runs (18 atoms, 90 k-points, spin-polarised): 44 s and 3.1 min (720-point k-mesh for the non-self-consistent bands) on 16 vCPUs (AMD EPYC).", "pymatgen, Ewald sums of magnetic dipoles: 1 s on 4 vCPUs (AMD EPYC).", "Together these used 67 vCPU-minutes."]}}